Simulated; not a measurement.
{"formula": "BiZnO3", "space_group": "R3", "property": "point defect", "of": {"defect": "Bi vacancy", "site": ["Bi", "3a", 0, 0, 0.2759]}, "method": {"name": "r²SCAN supercell at one k-point, searched from several starting structures in PBEsol, corrected for its size, and set against HSE06's band edges", "program": "VASP 6.6.1, with our DFT code for the band edges and the permittivity, and pydefect 0.10.1 for the correction"}, "notes": ["The remaining notes are on the crystal's structure and ground state.", "The gap of an oxide of Zn, Cd, In or tetravalent Sn in r²SCAN is often half the real one."], "caution": "Some of these results are doubtful; see the notes after them.", "values": {"host_band_gap_eV": 1.47, "stable_charges": null, "transition_levels": [{"charges": "+3/+1", "above_valence_band_eV": null, "below_conduction_band_eV": null}], "formation_energy_with_fermi_level_at_valence_band_top_eV": {"+3": -3.52, "+1": null}, "formation_energy_with_fermi_level_in_mid_gap_eV": -1.32, "growth_for_these_energies": {"chemical_potentials_from_elements_at_0_K_eV": {"Bi": -3.22}, "in_equilibrium_with": ["the phases into which the crystal would decompose, in its place", "solid BiO₂ from the Materials Project", "solid Bi₄O₇ from the Materials Project"]}}, "structure": {"cell": {"a": 5.568, "c": 14.167}, "sites": [["Bi", "3a", 0, 0, 0], ["Bi", "3a", 0, 0, 0.2759], ["Zn", "3a", 0, 0, 0.4895], ["Zn", "3a", 0, 0, 0.771], ["O", "9b", 0.0138, 0.3126, 0.8756], ["O", "9b", 0.0292, 0.6181, 0.0458]], "relaxed_in": "r²SCAN", "starting_structure": "a calculated one from the Alexandria database"}, "ground_state": {"method": "r²SCAN", "program": "our DFT code", "energy_above_hull_meV_per_atom": 116, "magnetic_order": "none"}, "notes_on_the_results": {"notes": ["Charges from +3 to −3 were calculated, in a supercell of 60 atoms whose images lie 9.7 Å apart. There, at one mean-value k-point, away from Γ, VASP relaxed 22 defect structures with PBEsol, and then, with r²SCAN, the best at each charge that the defect held. A relaxation stops, often at its first step in the second functional, once it is predicted to gain under 4 meV more in the first or 8 meV in the second, and that gain is counted. One that runs out of steps may have up to 50 meV left. The size correction (after Kumagai and Oba) uses a static permittivity of 24 to 29 by axis. Of two sites it is on the one that is lowest at a charge of +1, by 0.27 eV in PBEsol. Its other charges were started only there, and on another site its levels may differ.", "Aligned by the mean electrostatic potential, HSE06's valence-band top lies 0.55 eV below r²SCAN's, and its conduction-band bottom 0.13 eV above r²SCAN's, whose gap is 0.79 eV with the supercell's settings. These values leave out spin–orbit coupling, which hardly changes the ground state's gap. Unless it is said below, a deep level stays put while those edges move, so its depth changes by that edge's shift.", "At a charge of +3, one Bi atom nearby moves 1.8 Å, to lie between two empty sites, and then has 6 O at 2.32 to 2.35 Å. At a charge of −1, one Bi atom nearby moves 1.6 Å, to lie between two empty sites, and then has 6 O at 2.15 to 2.24 Å. At a charge of −2, with one unpaired electron and 77% of the atoms' spin on six O and one Bi, one Bi atom nearby moves 1.6 Å, to lie between two empty sites, and then has 6 O at 2.22 to 2.28 Å, while one other Bi atom moves 0.8 Å towards the site, and 10 atoms have between them formed 6 Bi–O bonds of 2.25 to 2.46 Å. At a charge of −3, one Bi atom nearby moves 1.6 Å, to lie between two empty sites, and then has 6 O at 2.28 to 2.37 Å, and 10 atoms have between them formed 6 Bi–O bonds of 2.27 to 2.38 Å.", "By these energies the crystal can't form from O₂ at 1000 K and 1 bar (−1.10 eV for O), so, of the growths that its competing phases allow, the one that needs the least of that gas is taken, whether or not it is the best. These energies put the crystal 116 meV per atom above its competing phases of other formulas, so it is taken as level with them, which narrows the chemical potentials' range or fixes them.", "The following capture's numbers are only for information, and aren't settled, since the energy of one of its two charges isn't. At a charge of −2 the defect can capture a hole from the valence-band top, which frees 0.98 eV. The atoms then move, by 15.3 amu^½ Å in mass-weighted distance, and give 0.32 eV to phonons, so the emission peaks at 0.66 eV. Of that relaxation, 0.26 eV is the correction for the cell's size, mostly for the ions' polarisation beyond it. The motion and its forces are only those within the cell. They relax too little within the cell for the phonons' energy to be told from noise, but by a classical estimate the band is 0.30 eV wide at half its height at 300 K. As it came, that energy is 135 meV, for a Huang–Rhys factor of 2.4, which is only for information. The two states' parabolas cross 0.35 eV up, which is the classical barrier to capture without light. Any error in HSE06's gap passes into these energies.", "At a charge of −3 at least one starting structure didn't settle, or rearranged the whole cell, and is left out. Not every starting structure settled in the search for a distortion that traps an electron at a charge of +3, so a lower state at a charge of +2 may have been missed.", "These further numbers aren't settled. A state at a charge of +2 isn't counted, since a carrier might trap itself more deeply. If it is counted, then by r²SCAN's own states, at +3, +2, +1, −1, −2 and −3, (+3/−1) lies 0.55 eV below the conduction-band bottom, the metastable (+3/+2) lies 0.44 eV below the conduction-band bottom and (+2/+1) lies 0.30 eV inside the conduction band. With a calculated band mass of 2.4 free-electron masses, a hydrogen-like model would bind the hole at a charge of 0 by roughly 0.043 eV.", "Two or more of the vacancy's holes can bond the anions around it in many ways, and the search began from few of those. In our tests on cations' vacancies a wider one lowered some states by over 1 eV, and changed the stable charges of 25 of 38, mostly by adding a positive one low in the gap. So at the charges that hold that many holes the energy may be too high, and a stable charge or a level may be missing or wrong. A separate search, for the crystal's doping limits, found this defect lower, with a formation energy at the valence-band top of 2.06 eV at a charge of −3 and 3.83 eV at −5, though perhaps on another site. So a stable charge or a level may be missing or wrong here. A charge of +2 may be stable too, since there is only a bound on its energy. Whether a charge more negative than +1 is stable isn't known, since that turns on an energy that this method can't give.", "These numbers aren't settled, and are only for information. The charges that came out stable are +3, −1, −2 and −3. With the Fermi level at the valence-band top, the formation energy came out at −0.86 eV or less at a charge of +1, 0.15 eV at −1, 1.14 eV at −2 and 2.27 eV at −3. A bound isn't a run's energy, but that of the next charge with a weakly bound carrier added. Counted from the valence-band top, the runs put the level (+3/−1) at 0.92 eV, the level (−1/−2) at 0.98 eV and the level (−2/−3) at 1.14 eV.", "With the Fermi level less than 1.17 eV above the valence-band top its energy is below zero, so it would form until it had pushed the Fermi level back. No growth is in equilibrium with so unstable a crystal. Its own atoms' chemical potentials are on average 0.12 eV higher than those that are used, and one element's may be many times that, which would shift the formation energies, but not the levels.", "The size correction reaches 2.0 eV, so the energy at a charge of +3 is less sure. Only the nearest neighbours are listed, so longer bonds may be left out.", "The remaining notes are on the crystal's structure and ground state.", "Another structure of this formula, one from the Materials Project in space group P2_1/c, lies 21 meV per atom below the crystal."], "on_the_method": {"known_error": "This sort of defect wasn't checked systematically, but donors' levels deeper than 0.1 eV were 0.4 eV from measured ones on average, and anion vacancies' 0.6 eV; formation energies were 0.5 eV off for Schottky and Frenkel pairs, nearly all in halides, and a like calculation of neutral oxygen vacancies was 0.8 eV off."}}, "run_times": {"this_property": ["Our DFT code, r²SCAN single point (10 atoms, 4×4×4 k-mesh): 6 s on 4 vCPUs (Intel Xeon 6975P-C).", "Our DFT code, HSE06 single point with band energies (10 atoms, 5×5×5 k-mesh, bands at 2 k-points): 54 s on 16 vCPUs (AMD EPYC).", "Our DFT code, r²SCAN single point with band energies (10 atoms, 196 k-points, bands at 4 k-points): 9 s on 4 vCPUs (AMD EPYC).", "Our DFT code, r²SCAN DFPT Γ-point phonons, permittivity and Born charges with their ground state (10 atoms, 6×6×6 k-mesh, further k-points of its own for the field's response): 31 s on 16 vCPUs (AMD EPYC).", "pydefect, finite-size charge corrections, 27 runs: 2 to 4 s each on 4 vCPUs, summing to 69 s.", "Its runs, timed or not, include those on the perfect crystal, and any on an element, but not those behind its hull of competing phases."]}}